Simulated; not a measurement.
{"formula": "Ba2Zn7Ga", "space_group": "P-4m2", "property": "optical response and colour of a metal", "method": {"name": "r²SCAN", "program": "dft", "known_error": "In our tests on 21 metals, its reflectance near 633 nm missed the measured one by 4 percentage points in the median, but by 19 to 28 in copper, TiN and AuAl₂, and in an earlier test by 38 in VN."}, "notes": ["The spectrum is that of independent particles, without local fields or spin–orbit coupling. The free electrons' damping isn't calculated, but taken as 0.1 eV. The transitions between bands are smeared by 0.1 eV, and their lifetimes, which would smooth peaks and dips, are left out.", "A reflectance is a flat surface's at normal incidence, and the colour is that of its mirror reflection in daylight. They and ε are means over polarisations. The film is free-standing and has that mean ε, and the sunlight is AM1.5G. The sphere is far smaller than the wavelength, and a value for a range is a mean over photon energy.", "The lowest plasmon is taken as the first energy at which ε₁ rises through zero with an ε₂ under 2, or under 5 if that zero is sharp. The strongest peak of energy loss can lie far higher. Over 8 eV ε₁ often grazes zero, so the plasmon can be many eV wide, and another zero could have counted. Its energy hasn't been tested against measurement."], "structure": {"cell": {"a": 4.494, "c": 10.885}, "sites": [["Ba", "2g", 0, 0.5, 0.2503], ["Zn", "1a", 0, 0, 0], ["Zn", "1b", 0.5, 0.5, 0], ["Zn", "1c", 0.5, 0.5, 0.5], ["Zn", "2g", 0, 0.5, 0.6227], ["Zn", "2g", 0, 0.5, 0.8816], ["Ga", "1d", 0, 0, 0.5]], "relaxed_in": "r²SCAN", "starting_structure": "a calculated one from the Alexandria database"}, "values": {"unscreened_plasma_energy_of_free_electrons_eV": 4.39, "least_unscreened_plasma_energy_over_polarisations_eV": 3.39, "polarisation_of_plasmon_and_onset": "across c", "lowest_plasmon_eV": 10.23, "interband_onset_eV": null, "reflectance_percent": {"450 nm": 55, "550 nm": 67, "633 nm": 67, "650 nm": 67}, "permittivity_at_633_nm": {"ε1": -12, "ε2": 21}, "interband_ε2": {"0.5 eV": 63, "0.75 eV": 35, "1 eV": 32, "1.25 eV": 29, "1.5 eV": 30, "2 eV": 20, "3 eV": 8.8, "5 eV": 4.4}, "plasmonic_quality_−ε1/ε2_at_633_nm": 0.57, "colour_CIELAB": {"L*": 85, "a*": -3, "b*": 9, "C*": 9}, "sunlight_absorbed_by_an_opaque_piece_percent": 34, "daylight_through_a_10_nm_film_percent": 26, "width_of_hyperbolic_range_eV": 0.0, "absorption_of_a_small_sphere_in_water_um2_per_um3": {"400 to 700 nm": 20, "700 to 1350 nm": 4.7}, "mean_interband_ε2_from_800_to_2500_nm": 34}, "ground_state": {"method": "r²SCAN", "program": "dft", "energy_above_hull_meV_per_atom": 73, "magnetic_order": "none"}, "notes_on_the_results": {"notes": ["The free electrons' plasma energy is 4.39 eV (4.8 across c and 3.4 along c). The plasmon is given for light polarised across c, where the crystal conducts best. With the transitions between bands, the lowest plasmon lies at 10.23 eV, where that polarisation's ε₁ rises through zero and ε₂, with the free electrons' part, is 0.66.", "For light polarised across c, the ε₂ of the transitions between bands is already over 1 at 0.3 eV, the lowest energy that is looked at, so no onset is given. A clear window, in which it stays under 1 just above the plasmon, is looked for only where the plasmon lies under 5 eV.", "At 633 nm, depending on the polarisation, it reflects 68% across c and 65% along c, a contrast of 4 points by the unrounded values.", "The absorption of a small sphere of it in water has no strong, clear peak between 0.5 and 5 eV, but rises to 129 μm² per μm³ by 5 eV. The sphere's plasmon needs ε₁ near −3.5 and a small ε₂.", "From 2.93 eV to 3.48 eV, ε₁ is negative for one polarisation and positive for another. But to count as hyperbolic it has to be larger in size than ε₂ in both, and no such range is 0.05 eV wide. Within that stretch it comes nearest at 3.32 eV, where ε is −5.9 + 6.9i across c and 3.3 + 9.2i along c."]}, "run_times": {"this_property": ["r²SCAN single point with independent-particle optics (10 atoms, 256 k-points, 128-point k-mesh for the optics, 135 bands, k·p interpolation between the k-points): 94 s on 4 vCPUs (AMD EPYC)."]}}